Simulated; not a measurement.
{"series": "Binding of L, with a charge of −1, to give Ni(II) with 1 × L, at a net charge of +1", "what_changes": "the ligand L", "about": "These values are gathered from the members' own records, and the series may have further members that aren't given here. A pair of members is compared in the methods that have both. The methods disagree on it if two put it in opposite orders, each by more than any stated margin, and it's otherwise too close to tell if one is within that margin. Signs are counted likewise. A percentage is null where the mean size is within the margin. Agreement between methods doesn't show that they're right.", "quantities": [{"quantity": "log₁₀ K of binding, with 12 outer waters", "methods_and_checks": ["Single points in def2-TZVPD and SMD water, with any CCSD(T) in a local approximation (DLPNO) and near its basis limit, on B3LYP-D4's structures and vibrations of the lowest forms that a learned potential proposed, at 25 °C. Any CCSD(T) has ωB97M-V's outer waters. All methods share their arrangements, which scatter by about 6 kJ/mol a solute, so small differences between members may be chance. Against 553 binding constants that were measured, or follow from measured constants, ωB97M-V's values with 12 outer waters were 2.5 powers of ten off on average (50% of their mean size), with a mean error of +1.8. The other methods' average misses were: PBE0-D3(BJ) 3.3, r²SCAN-D4 2.9, CCSD(T) 2.5 (on 131). Between like-charged cases that differ only in the ion or the ligand, the 2741 changes were off by 67% of their measured mean size, and 92% of the 1754 of a power of ten or more had the right sign. Within one oxidation state, the 2708 changes were off by 67% of their measured mean size, and 92% of the 1736 of a power of ten or more had the right sign. The check of ωB97M-V, whose marks were 2 powers of ten, 50% and 85%, was missed."], "members": [{"member": "1,2,3-triazole, as C₂H₂N₃⁻", "note": "[Ni(H₂O)₆]²⁺ + C₂H₂N₃⁻ ⇌ [Ni(C₂H₂N₃)(H₂O)₅]⁺ + H₂O.", "ωB97M-V": 5.8, "PBE0-D3(BJ)": 6.9, "r²SCAN-D4": 6.3}, {"member": "1,2,4-triazole, as C₂H₂N₃⁻", "note": "[Ni(H₂O)₆]²⁺ + C₂H₂N₃⁻ ⇌ [Ni(C₂H₂N₃)(H₂O)₅]⁺ + H₂O.", "ωB97M-V": 8.5, "PBE0-D3(BJ)": 9.2, "r²SCAN-D4": 9.2}, {"member": "3-amino-1,2,4-triazole, as C₂H₃N₄⁻", "note": "[Ni(H₂O)₆]²⁺ + C₂H₃N₄⁻ ⇌ [Ni(C₂H₄N₄)(OH)(H₂O)₄]⁺ + H₂O.", "ωB97M-V": 7.9, "PBE0-D3(BJ)": 7.6, "r²SCAN-D4": 8.0}, {"member": "5-aminotetrazolate, as CH₂N₅⁻", "note": "[Ni(H₂O)₆]²⁺ + CH₂N₅⁻ ⇌ [Ni(CH₂N₅)(H₂O)₅]⁺ + H₂O.", "ωB97M-V": 4.9, "PBE0-D3(BJ)": 4.6, "r²SCAN-D4": 5.2}, {"member": "8-hydroxyquinolinate, as C₉H₆NO⁻", "note": "[Ni(H₂O)₆]²⁺ + C₉H₆NO⁻ ⇌ [Ni(C₉H₆NO)(H₂O)₄]⁺ + 2 H₂O.", "ωB97M-V": 13.3, "PBE0-D3(BJ)": 14.9, "r²SCAN-D4": 13.6}, {"member": "L-histidinate, as C₆H₈N₃O₂⁻", "note": "[Ni(H₂O)₆]²⁺ + C₆H₈N₃O₂⁻ ⇌ [Ni(C₆H₈N₃O₂)(H₂O)₃]⁺ + 3 H₂O.", "ωB97M-V": 14.0, "PBE0-D3(BJ)": 15.1, "r²SCAN-D4": 14.3}, {"member": "L-lactate, as C₃H₅O₃⁻", "note": "[Ni(H₂O)₆]²⁺ + C₃H₅O₃⁻ ⇌ [Ni(C₃H₅O₃)(H₂O)₄]⁺ + 2 H₂O.", "ωB97M-V": 6.3, "PBE0-D3(BJ)": 7.2, "r²SCAN-D4": 6.8}, {"member": "L-methioninate, as C₅H₁₀NO₂S⁻", "note": "[Ni(H₂O)₆]²⁺ + C₅H₁₀NO₂S⁻ ⇌ [Ni(C₅H₁₀NO₂S)(H₂O)₃]⁺ + 3 H₂O.", "ωB97M-V": 9.6, "PBE0-D3(BJ)": 12.5, "r²SCAN-D4": 11.2}, {"member": "L-serinate, as C₃H₆NO₃⁻", "note": "[Ni(H₂O)₆]²⁺ + C₃H₆NO₃⁻ ⇌ [Ni(C₃H₆NO₃)(H₂O)₄]⁺ + 2 H₂O.", "ωB97M-V": 10.5, "PBE0-D3(BJ)": 12.0, "r²SCAN-D4": 11.5}, {"member": "acetate, as C₂H₃O₂⁻", "note": "[Ni(H₂O)₆]²⁺ + C₂H₃O₂⁻ ⇌ [Ni(C₂H₃O₂)(H₂O)₅]⁺ + H₂O.", "ωB97M-V": 4.0, "PBE0-D3(BJ)": 4.1, "r²SCAN-D4": 4.2}, {"member": "acetohydroxamate, as C₂H₄NO₂⁻", "note": "[Ni(H₂O)₆]²⁺ + C₂H₄NO₂⁻ ⇌ [Ni(C₂H₄NO₂)(H₂O)₄]⁺ + 2 H₂O. Its record lists a doubt.", "ωB97M-V": 9.2, "PBE0-D3(BJ)": 10.0, "r²SCAN-D4": 9.2}, {"member": "acetylacetonate, as C₅H₇O₂⁻", "note": "[Ni(H₂O)₆]²⁺ + C₅H₇O₂⁻ ⇌ [Ni(C₅H₇O₂)(H₂O)₄]⁺ + 2 H₂O.", "ωB97M-V": 9.8, "PBE0-D3(BJ)": 10.9, "r²SCAN-D4": 10.6}, {"member": "benzimidazole, as C₇H₅N₂⁻", "note": "[Ni(H₂O)₆]²⁺ + C₇H₅N₂⁻ ⇌ [Ni(C₇H₅N₂)(H₂O)₅]⁺ + H₂O.", "ωB97M-V": 9.9, "PBE0-D3(BJ)": 9.6, "r²SCAN-D4": 9.1}, {"member": "benzoate, as C₇H₅O₂⁻", "note": "[Ni(H₂O)₆]²⁺ + C₇H₅O₂⁻ ⇌ [Ni(C₇H₅O₂)(H₂O)₅]⁺ + H₂O.", "ωB97M-V": 4.7, "PBE0-D3(BJ)": 4.7, "r²SCAN-D4": 4.7}, {"member": "benzotriazole, as C₆H₄N₃⁻", "note": "[Ni(H₂O)₆]²⁺ + C₆H₄N₃⁻ ⇌ [Ni(C₆H₄N₃)(H₂O)₅]⁺ + H₂O.", "ωB97M-V": 7.9, "PBE0-D3(BJ)": 8.1, "r²SCAN-D4": 7.4}, {"member": "bicinate, as C₆H₁₂NO₄⁻", "note": "[Ni(H₂O)₆]²⁺ + C₆H₁₂NO₄⁻ ⇌ [Ni(C₆H₁₂NO₄)(H₂O)₂]⁺ + 4 H₂O.", "ωB97M-V": 11.1, "PBE0-D3(BJ)": 12.4, "r²SCAN-D4": 12.0}, {"member": "bromide, as Br⁻", "note": "[Ni(H₂O)₆]²⁺ + Br⁻ ⇌ [NiBr(H₂O)₅]⁺ + H₂O.", "ωB97M-V": -0.3, "PBE0-D3(BJ)": 0.3, "r²SCAN-D4": -0.2}, {"member": "chloride, as Cl⁻", "note": "[Ni(H₂O)₆]²⁺ + Cl⁻ ⇌ [NiCl(H₂O)₅]⁺ + H₂O.", "ωB97M-V": 0.4, "PBE0-D3(BJ)": 0.1, "r²SCAN-D4": -0.2}, {"member": "cyanide, as CN⁻", "note": "[Ni(H₂O)₆]²⁺ + CN⁻ ⇌ [Ni(CN)(H₂O)₅]⁺ + H₂O.", "ωB97M-V": 9.8, "PBE0-D3(BJ)": 10.4, "r²SCAN-D4": 11.3}, {"member": "fluoride, as F⁻", "note": "[Ni(H₂O)₆]²⁺ + F⁻ ⇌ [NiF(H₂O)₅]⁺ + H₂O.", "ωB97M-V": 3.8, "PBE0-D3(BJ)": 3.5, "r²SCAN-D4": 3.5}, {"member": "formate, as CHO₂⁻", "note": "[Ni(H₂O)₆]²⁺ + CHO₂⁻ ⇌ [Ni(CHO₂)(H₂O)₅]⁺ + H₂O.", "ωB97M-V": 4.7, "PBE0-D3(BJ)": 5.6, "r²SCAN-D4": 5.1}, {"member": "glycinate, as C₂H₄NO₂⁻", "note": "[Ni(H₂O)₆]²⁺ + C₂H₄NO₂⁻ ⇌ [Ni(C₂H₄NO₂)(H₂O)₄]⁺ + 2 H₂O.", "ωB97M-V": 9.5, "PBE0-D3(BJ)": 10.1, "r²SCAN-D4": 9.2}, {"member": "glycolate, as C₂H₃O₃⁻", "note": "[Ni(H₂O)₆]²⁺ + C₂H₃O₃⁻ ⇌ [Ni(C₂H₃O₃)(H₂O)₄]⁺ + 2 H₂O.", "ωB97M-V": 7.2, "PBE0-D3(BJ)": 9.1, "r²SCAN-D4": 8.4}, {"member": "hexafluoroacetylacetonate, as C₅HF₆O₂⁻", "note": "[Ni(H₂O)₆]²⁺ + C₅HF₆O₂⁻ ⇌ [Ni(C₅HF₆O₂)(H₂O)₄]⁺ + 2 H₂O.", "ωB97M-V": 7.3, "PBE0-D3(BJ)": 8.6, "r²SCAN-D4": 9.2}, {"member": "hypophosphite, as H₂PO₂⁻", "note": "[Ni(H₂O)₆]²⁺ + H₂PO₂⁻ ⇌ [Ni(H₂PO₂)(H₂O)₅]⁺ + H₂O.", "ωB97M-V": 2.7, "PBE0-D3(BJ)": 3.2, "r²SCAN-D4": 2.9}, {"member": "imidazole, as C₃H₃N₂⁻", "note": "[Ni(H₂O)₆]²⁺ + C₃H₃N₂⁻ ⇌ [Ni(C₃H₄N₂)(OH)(H₂O)₄]⁺ + H₂O.", "ωB97M-V": 12.5, "PBE0-D3(BJ)": 13.0, "r²SCAN-D4": 14.1}, {"member": "iodide, as I⁻", "note": "[Ni(H₂O)₆]²⁺ + I⁻ ⇌ [NiI(H₂O)₅]⁺ + H₂O.", "ωB97M-V": -1.6, "PBE0-D3(BJ)": -0.9, "r²SCAN-D4": -1.4}, {"member": "maltolate, as C₆H₅O₃⁻", "note": "[Ni(H₂O)₆]²⁺ + C₆H₅O₃⁻ ⇌ [Ni(C₆H₅O₃)(H₂O)₄]⁺ + 2 H₂O.", "ωB97M-V": 9.6, "PBE0-D3(BJ)": 10.4, "r²SCAN-D4": 9.9}, {"member": "methanesulfonate, as CH₃O₃S⁻", "note": "[Ni(H₂O)₆]²⁺ + CH₃O₃S⁻ ⇌ [Ni(CH₃O₃S)(H₂O)₅]⁺ + H₂O.", "ωB97M-V": 3.0, "PBE0-D3(BJ)": 3.7, "r²SCAN-D4": 3.3}, {"member": "methanethiolate, as CH₃S⁻", "note": "[Ni(H₂O)₆]²⁺ + CH₃S⁻ ⇌ [Ni(CH₃S)(H₂O)₅]⁺ + H₂O. Its record lists a doubt.", "ωB97M-V": 6.3, "PBE0-D3(BJ)": 7.3, "r²SCAN-D4": 7.3}, {"member": "nitrate, as NO₃⁻", "note": "[Ni(H₂O)₆]²⁺ + NO₃⁻ ⇌ [Ni(NO₃)(H₂O)₅]⁺ + H₂O.", "ωB97M-V": 0.9, "PBE0-D3(BJ)": 2.4, "r²SCAN-D4": 2.0}, {"member": "nitrite, as NO₂⁻", "note": "[Ni(H₂O)₆]²⁺ + NO₂⁻ ⇌ [Ni(NO₂)(H₂O)₄]⁺ + 2 H₂O.", "ωB97M-V": 2.7, "PBE0-D3(BJ)": 3.6, "r²SCAN-D4": 3.5}, {"member": "peroxide, as HO₂⁻", "note": "[Ni(H₂O)₆]²⁺ + HO₂⁻ ⇌ [Ni(HO₂)(H₂O)₅]⁺ + H₂O.", "ωB97M-V": 5.6, "PBE0-D3(BJ)": 5.6, "r²SCAN-D4": 5.8}, {"member": "phenolate, as C₆H₅O⁻", "note": "[Ni(H₂O)₆]²⁺ + C₆H₅O⁻ ⇌ [Ni(C₆H₅O)(H₂O)₅]⁺ + H₂O.", "ωB97M-V": 4.9, "PBE0-D3(BJ)": 5.3, "r²SCAN-D4": 4.7}, {"member": "phosphate, as H₂PO₄⁻", "note": "[Ni(H₂O)₆]²⁺ + H₂PO₄⁻ ⇌ [Ni(H₂PO₄)(H₂O)₅]⁺ + H₂O.", "ωB97M-V": 2.0, "PBE0-D3(BJ)": 3.2, "r²SCAN-D4": 2.3}, {"member": "picolinate, as C₆H₄NO₂⁻", "note": "[Ni(H₂O)₆]²⁺ + C₆H₄NO₂⁻ ⇌ [Ni(C₆H₄NO₂)(H₂O)₄]⁺ + 2 H₂O.", "ωB97M-V": 9.4, "PBE0-D3(BJ)": 10.8, "r²SCAN-D4": 10.1}, {"member": "pyrazole, as C₃H₃N₂⁻", "note": "[Ni(H₂O)₆]²⁺ + C₃H₃N₂⁻ ⇌ [Ni(C₃H₄N₂)(OH)(H₂O)₄]⁺ + H₂O.", "ωB97M-V": 10.6, "PBE0-D3(BJ)": 10.4, "r²SCAN-D4": 10.5}, {"member": "silicate, as H₃SiO₄⁻", "note": "[Ni(H₂O)₆]²⁺ + H₃SiO₄⁻ ⇌ [Ni(H₃SiO₄)(H₂O)₅]⁺ + H₂O.", "ωB97M-V": 4.1, "PBE0-D3(BJ)": 4.0, "r²SCAN-D4": 3.6}, {"member": "succinimidate, as C₄H₄NO₂⁻", "note": "[Ni(H₂O)₆]²⁺ + C₄H₄NO₂⁻ ⇌ [Ni(C₄H₄NO₂)(H₂O)₅]⁺ + H₂O. Its record lists a doubt.", "ωB97M-V": 6.9, "PBE0-D3(BJ)": 8.4, "r²SCAN-D4": 8.0}, {"member": "sulfamate, as H₂NSO₃⁻", "note": "[Ni(H₂O)₆]²⁺ + H₂NSO₃⁻ ⇌ [Ni(H₂NSO₃)(H₂O)₅]⁺ + H₂O. Its record lists a doubt.", "ωB97M-V": 2.6, "PBE0-D3(BJ)": 3.7, "r²SCAN-D4": 3.2}, {"member": "sulfide, as HS⁻", "note": "[Ni(H₂O)₆]²⁺ + HS⁻ ⇌ [Ni(HS)(H₂O)₅]⁺ + H₂O.", "ωB97M-V": 4.6, "PBE0-D3(BJ)": 5.5, "r²SCAN-D4": 5.0}, {"member": "tetrazolate, as CHN₄⁻", "note": "[Ni(H₂O)₆]²⁺ + CHN₄⁻ ⇌ [Ni(CHN₄)(H₂O)₅]⁺ + H₂O.", "ωB97M-V": 3.5, "PBE0-D3(BJ)": 3.5, "r²SCAN-D4": 3.9}, {"member": "thiocyanate, as NCS⁻", "note": "[Ni(H₂O)₆]²⁺ + NCS⁻ ⇌ [Ni(NCS)(H₂O)₅]⁺ + H₂O.", "ωB97M-V": 4.0, "PBE0-D3(BJ)": 4.7, "r²SCAN-D4": 4.5}, {"member": "trifluoroacetate, as C₂F₃O₂⁻", "note": "[Ni(H₂O)₆]²⁺ + C₂F₃O₂⁻ ⇌ [Ni(C₂F₃O₂)(H₂O)₅]⁺ + H₂O.", "ωB97M-V": 2.6, "PBE0-D3(BJ)": 3.8, "r²SCAN-D4": 3.4}], "agreement": {"margin": 0.5, "all methods": {"on_each_member's_sign": {"agree": 42, "disagree": 0, "too_close_to_tell": 2}, "on_each_pair's_order": {"agree": 808, "disagree": 8, "too_close_to_tell": 130}}, "PBE0-D3(BJ) against ωB97M-V": {"on_each_member's_sign": {"agree": 42, "disagree": 0, "too_close_to_tell": 2}, "on_each_pair's_order": {"agree": 823, "disagree": 5, "too_close_to_tell": 118}, "mean_difference": 0.736, "mean_absolute_difference_as_percent_of_the_mean_size": 12.8, "mean_absolute_difference_in_changes_between_members_as_percent_of_their_mean_size": 17.9}, "r²SCAN-D4 against ωB97M-V": {"on_each_member's_sign": {"agree": 42, "disagree": 0, "too_close_to_tell": 2}, "on_each_pair's_order": {"agree": 837, "disagree": 6, "too_close_to_tell": 103}, "mean_difference": 0.443, "mean_absolute_difference_as_percent_of_the_mean_size": 9.3, "mean_absolute_difference_in_changes_between_members_as_percent_of_their_mean_size": 16.0}}}, {"quantity": "log₁₀ K of binding, with no outer waters", "methods_and_checks": ["Single points in def2-TZVPD and SMD water, with any CCSD(T) in a local approximation (DLPNO) and near its basis limit, on B3LYP-D4's structures and vibrations of the lowest forms that a learned potential proposed, at 25 °C. Each species' form was chosen by ωB97M-V, allowing for outer waters, and so needn't be its lowest without them, or in another method. Against 553 binding constants that were measured, or follow from measured constants, ωB97M-V's values with no outer waters were 9.3 powers of ten off on average (185% of their mean size), with a mean error of +9.3. The other methods' average misses were: PBE0-D3(BJ) 10.0, r²SCAN-D4 10.1, LC-ωPBE-D3(BJ) 10.4, CCSD(T) 9.1 (on 188). Between like-charged cases that differ only in the ion or the ligand, the 2741 changes were off by 121% of their measured mean size, and 93% of the 1754 of a power of ten or more had the right sign. Within one oxidation state, the 2708 changes were off by 120% of their measured mean size, and 93% of the 1736 of a power of ten or more had the right sign. The check of ωB97M-V, whose marks were 2 powers of ten, 50% and 85%, was missed."]}, {"quantity": "the product's shortest bond from the centre to that ligand, in Å", "methods_and_checks": ["B3LYP-D4 in C-PCM water, with no outer waters. Each species' form was chosen by ωB97M-V, allowing for outer waters, and so needn't be its lowest without them, or in another method."], "members": [{"member": "1,2,3-triazole, as C₂H₂N₃⁻", "note": "In [Ni(C₂H₂N₃)(H₂O)₅]⁺.", "B3LYP-D4": 2.009}, {"member": "1,2,4-triazole, as C₂H₂N₃⁻", "note": "In [Ni(C₂H₂N₃)(H₂O)₅]⁺.", "B3LYP-D4": 2.021}, {"member": "3-amino-1,2,4-triazole, as C₂H₃N₄⁻", "note": "In [Ni(C₂H₄N₄)(OH)(H₂O)₄]⁺.", "B3LYP-D4": 2.062}, {"member": "5-aminotetrazolate, as CH₂N₅⁻", "note": "In [Ni(CH₂N₅)(H₂O)₅]⁺.", "B3LYP-D4": 2.037}, {"member": "8-hydroxyquinolinate, as C₉H₆NO⁻", "note": "In [Ni(C₉H₆NO)(H₂O)₄]⁺.", "B3LYP-D4": 2.018}, {"member": "L-histidinate, as C₆H₈N₃O₂⁻", "note": "In [Ni(C₆H₈N₃O₂)(H₂O)₃]⁺.", "B3LYP-D4": 2.053}, {"member": "L-lactate, as C₃H₅O₃⁻", "note": "In [Ni(C₃H₅O₃)(H₂O)₄]⁺.", "B3LYP-D4": 2.016}, {"member": "L-methioninate, as C₅H₁₀NO₂S⁻", "note": "In [Ni(C₅H₁₀NO₂S)(H₂O)₃]⁺.", "B3LYP-D4": 2.05}, {"member": "L-serinate, as C₃H₆NO₃⁻", "note": "In [Ni(C₃H₆NO₃)(H₂O)₄]⁺.", "B3LYP-D4": 2.033}, {"member": "acetate, as C₂H₃O₂⁻", "note": "In [Ni(C₂H₃O₂)(H₂O)₅]⁺.", "B3LYP-D4": 2.039}, {"member": "acetohydroxamate, as C₂H₄NO₂⁻", "note": "In [Ni(C₂H₄NO₂)(H₂O)₄]⁺.", "B3LYP-D4": 2.017}, {"member": "acetylacetonate, as C₅H₇O₂⁻", "note": "In [Ni(C₅H₇O₂)(H₂O)₄]⁺.", "B3LYP-D4": 1.997}, {"member": "benzimidazole, as C₇H₅N₂⁻", "note": "In [Ni(C₇H₅N₂)(H₂O)₅]⁺.", "B3LYP-D4": 2.01}, {"member": "benzoate, as C₇H₅O₂⁻", "note": "In [Ni(C₇H₅O₂)(H₂O)₅]⁺.", "B3LYP-D4": 2.029}, {"member": "benzotriazole, as C₆H₄N₃⁻", "note": "In [Ni(C₆H₄N₃)(H₂O)₅]⁺.", "B3LYP-D4": 2.04}, {"member": "bicinate, as C₆H₁₂NO₄⁻", "note": "In [Ni(C₆H₁₂NO₄)(H₂O)₂]⁺.", "B3LYP-D4": 2.013}, {"member": "bromide, as Br⁻", "note": "In [NiBr(H₂O)₅]⁺.", "B3LYP-D4": 2.527}, {"member": "chloride, as Cl⁻", "note": "In [NiCl(H₂O)₅]⁺.", "B3LYP-D4": 2.362}, {"member": "cyanide, as CN⁻", "note": "In [Ni(CN)(H₂O)₅]⁺.", "B3LYP-D4": 2.025}, {"member": "fluoride, as F⁻", "note": "In [NiF(H₂O)₅]⁺.", "B3LYP-D4": 1.946}, {"member": "formate, as CHO₂⁻", "note": "In [Ni(CHO₂)(H₂O)₅]⁺.", "B3LYP-D4": 2.044}, {"member": "glycinate, as C₂H₄NO₂⁻", "note": "In [Ni(C₂H₄NO₂)(H₂O)₄]⁺.", "B3LYP-D4": 2.033}, {"member": "glycolate, as C₂H₃O₃⁻", "note": "In [Ni(C₂H₃O₃)(H₂O)₄]⁺.", "B3LYP-D4": 2.017}, {"member": "hexafluoroacetylacetonate, as C₅HF₆O₂⁻", "note": "In [Ni(C₅HF₆O₂)(H₂O)₄]⁺.", "B3LYP-D4": 2.03}, {"member": "hypophosphite, as H₂PO₂⁻", "note": "In [Ni(H₂PO₂)(H₂O)₅]⁺.", "B3LYP-D4": 2.042}, {"member": "imidazole, as C₃H₃N₂⁻", "note": "In [Ni(C₃H₄N₂)(OH)(H₂O)₄]⁺.", "B3LYP-D4": 2.045}, {"member": "iodide, as I⁻", "note": "In [NiI(H₂O)₅]⁺.", "B3LYP-D4": 2.752}, {"member": "maltolate, as C₆H₅O₃⁻", "note": "In [Ni(C₆H₅O₃)(H₂O)₄]⁺.", "B3LYP-D4": 2.015}, {"member": "methanesulfonate, as CH₃O₃S⁻", "note": "In [Ni(CH₃O₃S)(H₂O)₅]⁺.", "B3LYP-D4": 2.088}, {"member": "methanethiolate, as CH₃S⁻", "note": "In [Ni(CH₃S)(H₂O)₅]⁺.", "B3LYP-D4": 2.362}, {"member": "nitrate, as NO₃⁻", "note": "In [Ni(NO₃)(H₂O)₅]⁺.", "B3LYP-D4": 2.087}, {"member": "nitrite, as NO₂⁻", "note": "In [Ni(NO₂)(H₂O)₄]⁺.", "B3LYP-D4": 2.132}, {"member": "peroxide, as HO₂⁻", "note": "In [Ni(HO₂)(H₂O)₅]⁺.", "B3LYP-D4": 1.998}, {"member": "phenolate, as C₆H₅O⁻", "note": "In [Ni(C₆H₅O)(H₂O)₅]⁺.", "B3LYP-D4": 2.002}, {"member": "phosphate, as H₂PO₄⁻", "note": "In [Ni(H₂PO₄)(H₂O)₅]⁺.", "B3LYP-D4": 2.052}, {"member": "picolinate, as C₆H₄NO₂⁻", "note": "In [Ni(C₆H₄NO₂)(H₂O)₄]⁺.", "B3LYP-D4": 2.037}, {"member": "pyrazole, as C₃H₃N₂⁻", "note": "In [Ni(C₃H₄N₂)(OH)(H₂O)₄]⁺.", "B3LYP-D4": 2.057}, {"member": "silicate, as H₃SiO₄⁻", "note": "In [Ni(H₃SiO₄)(H₂O)₅]⁺.", "B3LYP-D4": 2.005}, {"member": "succinimidate, as C₄H₄NO₂⁻", "note": "In [Ni(C₄H₄NO₂)(H₂O)₅]⁺.", "B3LYP-D4": 2.087}, {"member": "sulfamate, as H₂NSO₃⁻", "note": "In [Ni(H₂NSO₃)(H₂O)₅]⁺.", "B3LYP-D4": 2.145}, {"member": "sulfide, as HS⁻", "note": "In [Ni(HS)(H₂O)₅]⁺.", "B3LYP-D4": 2.379}, {"member": "tetrazolate, as CHN₄⁻", "note": "In [Ni(CHN₄)(H₂O)₅]⁺.", "B3LYP-D4": 2.026}, {"member": "thiocyanate, as NCS⁻", "note": "In [Ni(NCS)(H₂O)₅]⁺.", "B3LYP-D4": 1.991}, {"member": "trifluoroacetate, as C₂F₃O₂⁻", "note": "In [Ni(C₂F₃O₂)(H₂O)₅]⁺.", "B3LYP-D4": 2.059}]}]}